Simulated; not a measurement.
{"formula": "Li2TiV3O8", "space_group": "R-3m", "property": "relaxed structure and formation energy", "method": {"name": "r²SCAN+U (U = 1.4 eV on Ti and 1 eV on V)", "program": "dft", "known_error": "On oxides and halides with a U in our tests, it missed measured formation enthalpies by 0.03 eV per atom and volumes by 1% on average. Its competing phases and elements may have used any of our builds. Put on one zero, their energies agreed within 0.13 meV per atom in nine of ten, but about one magnetic run in fifty ended in another state."}, "notes": ["A learned potential took the relaxation's first steps, and DFT finished it. No distortion of lower symmetry was looked for, except any that an order of spins or orbitals brings, so the crystal may be unstable against one.", "The hull is built from a list of measured and predicted phases of these elements, in the same method. Most of those were relaxed by a learned potential and then loosely by DFT, which in a few left the potential's cell as it was.", "The energies of the metals with a U, and of O₂, F₂ and Cl₂, each have a shift that is fitted to measured formation enthalpies.", "A label such as O1 counts that element's sites, in the structure's order.", "The formation energy is relative to bcc Li, Ti's fitted energy, V's fitted energy and O₂'s fitted energy.", "The relaxed crystal is itself among the listed phases, one from the Materials Project.", "r²SCAN+U can choose the wrong magnetic order, or give one to a crystal that really has none."], "caution": "Some of these results are doubtful; see the notes after them.", "values": {"formation_energy_eV_per_atom": -2.66, "energy_above_hull_meV_per_atom": 17, "band_gap_eV": 0.0, "states_at_fermi_level_per_eV_per_atom": 0.09, "unenhanced_sommerfeld_coefficient_mJ_per_K2_per_mol_of_atoms": 0.21, "density_g_per_cm3": 3.96, "volume_Å3_per_atom": 10.25, "magnetic_order": "ferromagnetic", "kind_of_order_is_decided_in_this_method": false, "net_moment_μB_per_formula_unit": 5.0, "dimensions_of_bonding": 3, "is_polar": false, "nearest_neighbours_Å": {"Li–O": 1.96, "Ti–O": 1.97, "V–O": 1.98}, "neighbours": {"Li": "4 O (1 at 1.96 and 3 at 1.97 Å) [LiO₄ tetrahedron]", "Ti": "6 O at 1.97 Å [TiO₆ octahedron, angles 85 to 95°]", "V": "6 O (2 at 1.98 and 4 at 1.99 Å) [VO₆ octahedron, angles 84 to 96°]", "O1": "1 Li at 1.96 Å and 3 V at 1.98 Å", "O2": "1 Ti at 1.97 Å, 1 Li at 1.97 Å and 2 V at 1.99 Å"}, "shortest_distances_of_other_pairs_Å": {"V–V": 2.94, "Ti–V": 2.94, "Li–V": 3.43, "Li–Ti": 3.44, "Li–Li": 3.59}, "lowest_mixture_of_other_formulas": [{"formula": "V2O3", "space_group": "C2/c", "share_of_atoms": 0.357, "formation_energy_eV_per_atom": -2.517, "structure_is_from": "the Materials Project"}, {"formula": "Li3VO4", "space_group": "Pmn2_1", "share_of_atoms": 0.286, "formation_energy_eV_per_atom": -2.5, "structure_is_from": "the Materials Project"}, {"formula": "LiTiVO4", "space_group": "Imma", "share_of_atoms": 0.25, "formation_energy_eV_per_atom": -2.841, "structure_is_from": "the Materials Project"}, {"formula": "TiO2", "space_group": "I4_1/amd", "share_of_atoms": 0.107, "formation_energy_eV_per_atom": -3.301, "structure_is_from": "the Materials Project"}], "energy_above_that_mixture_meV_per_atom": 17}, "structure": {"cell": {"a": 5.875, "c": 14.397}, "sites": [["Li", "6c", 0, 0, 0.3739], ["Ti", "3a", 0, 0, 0], ["V", "9d", 0.5, 0, 0.5], ["O", "6c", 0, 0, 0.2379], ["O", "18h", 0.1506, 0.8494, 0.0864]], "relaxed_in": "r²SCAN+U (U = 1.4 eV on Ti and 1 eV on V)", "before_relaxation": {"source": "a calculated one from the Materials Project", "space_group": "R-3m", "cell": {"a": 6.003, "c": 14.517}, "sites": [["Li", "6c", 0, 0, 0.3738], ["Ti", "3a", 0, 0, 0], ["V", "9d", 0.5, 0, 0.5], ["O", "6c", 0, 0, 0.2376], ["O", "18h", 0.1496, 0.8504, 0.0856]]}}, "notes_on_the_results": {"notes": ["The states at the Fermi level are averaged over about 0.1 eV. Its bands overlap so little that this average may be what gives it most of them, so they and the Sommerfeld coefficient are only rough.", "Through its 4 O, Li shares corners with 3 Ti and 9 V. Through its 6 O, Ti shares edges with 6 V, and corners with 6 Li. Through its 6 O, V shares edges with 2 Ti and 4 V, and corners with 6 Li.", "Another structure of this formula, one from the Materials Project in space group P4_32_12, lies 9 meV per atom below the crystal. That structure has a formation energy of −2.668 eV per atom and 10.3 Å³ per atom, and is listed with 56 atoms in its primitive cell. On its own mesh of k-points, that structure's gap is 0.8 eV in r²SCAN+U (a full calculation may find another magnetic order, and a gap that differs by about 1 eV).", "The TiO₂ in the mixture lies 8 meV per atom below its usual form, which is in space group P4_2/mnm (COD 9001681).", "The magnetic order is undecided, since the lowest states are too close to rank with confidence.", "Occupations of the d shells' natural orbitals, out of 1 for each spin, with U = 1.4 eV on Ti and 1 eV on V: Ti, majority 0.31 × 2, 0.18 × 2, 0.17 and minority 0.29 × 2, 0.16, 0.14 × 2; V, majority 0.96, 0.71, 0.30, 0.28, 0.20 and minority 0.25 × 2, 0.11, 0.10, 0.09.", "The electrons with a U may settle in several states, and this is the lowest that a search found in this cell.", "Any gap is under 0.05 eV, as the valence and conduction bands touch or nearly do.", "The crystal comes out as a metal with its U, which suits insulators: a U favours moments, and an order of charges or orbitals that would open a gap can be missed."]}, "run_times": {"relaxation_and_ground_state": ["r²SCAN+U single point, 9 runs: from 7 s (14 atoms, 50 k-points, spin-polarised, light settings) to 19 s (14 atoms, 5×5×5 k-mesh, spin-polarised, light settings) on 4 vCPUs (Intel Xeon), summing to 1.9 min.", "r²SCAN+U single point, 7 runs (spin-polarised): from 18 s (14 atoms, 9×9×9 k-mesh) to 49 s (28 atoms, 64 k-points, light settings) on 16 vCPUs, summing to 4.2 min.", "r²SCAN+U search for the lowest filling of the orbitals, 2 runs (14 atoms, 16 k-points, spin-polarised, light settings): 15 s to 4.5 min each on 4 vCPUs (Intel Xeon).", "r²SCAN+U relaxation, 4 runs (spin-polarised): from 16 s (14 atoms, 320 k-points, 6 steps) to 1.8 min (28 atoms, 72 k-points, 10 steps) on 16 vCPUs, summing to 4.0 min.", "r²SCAN+U single point with band energies, 5 runs (14 atoms, 9×9×9 k-mesh, spin-polarised): from 8 s (bands at 3 k-points) to 42 s (bands at 529 k-points) on 16 vCPUs, summing to 96 s.", "Together these used 3.0 vCPU-hours."]}}